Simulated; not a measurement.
{"formula": "EuGdCuS3", "space_group": "Cmcm", "property": "electric field gradients and quadrupole couplings", "method": {"name": "r²SCAN", "program": "dft", "known_error": "In our tests on 74 crystals, none a known magnet or with a U, 83 quadrupole couplings lay typically 10% from the measured ones, but small ones can be far off, and in four salts with nearly degenerate d orbitals Fe's Mössbauer splittings were mostly 1.6 to 3 times too large."}, "notes": ["The gradients are for atoms at rest. Vzz is the tensor's principal value of largest size. A coupling is the size of eQVzz/h, for the isotope's tabulated quadrupole moment Q (Stone, IAEA, INDC(NDS)-0833, 2021). A site's number counts its element's sites in the structure's order.", "Spin–orbit coupling is left out, which can move the gradients at and beside Eu and Gd. In our tests it moved some heavy elements' by next to nothing, and Bi's in Bi₂Se₃ by over half.", "The gradient at Gd is less sure than the known error says: in our tests on three metals, Gd's was 0.4 to 1.6 times the measured one.", "We haven't compared a gradient at Eu with measurement, so the known error doesn't cover it.", "The gradients are those of the magnetic state, whose order, uneven filling of the orbitals or slight distortion can give a site a gradient or an asymmetry that the structure's symmetry forbids. Where it makes a site's atoms differ, the largest is given. An NQR line leaves out the hyperfine field of that order, which would split it.", "The remaining notes are on the crystal's structure and ground state.", "r²SCAN can make the volume of a compound of divalent Eu 5% too small.", "r²SCAN puts europium's filled 4f states too high, so the real gap may be much wider than r²SCAN's.", "r²SCAN can choose the wrong magnetic order, or give one to a crystal that really has none."], "caution": "Some of these results are doubtful; see the notes after them.", "values": {"sites": {"Eu": {"Vzz_1e21_V_per_m2": -6.59, "asymmetry": 0.76, "isotope": "151Eu", "quadrupole_coupling_size_MHz": 144, "highest_NQR_line_MHz": 39.6}, "Gd": {"Vzz_1e21_V_per_m2": 3.2, "asymmetry": 0.56, "isotope": "155Gd", "quadrupole_coupling_size_MHz": 98.4, "highest_NQR_line_MHz": 51.7}, "Cu": {"Vzz_1e21_V_per_m2": 1.1, "asymmetry": 0.93, "Vzz_axis": "along a", "isotope": "63Cu", "quadrupole_coupling_size_MHz": 5.85, "highest_NQR_line_MHz": 3.32}, "S1": {"Vzz_1e21_V_per_m2": 4.49, "asymmetry": 0.92, "isotope": "33S", "quadrupole_coupling_size_MHz": 7.54, "highest_NQR_line_MHz": 4.27}, "S2": {"Vzz_1e21_V_per_m2": 4.55, "asymmetry": 0.08, "isotope": "33S", "quadrupole_coupling_size_MHz": 7.64, "highest_NQR_line_MHz": 3.82}}}, "structure": {"cell": {"a": 3.924, "b": 12.786, "c": 10.319}, "sites": [["Eu", "4c", 0, 0.2494, 0.25], ["Gd", "4a", 0, 0, 0], ["Cu", "4c", 0, 0.5257, 0.25], ["S", "4c", 0, 0.9209, 0.25], ["S", "8f", 0, 0.3605, 0.575]], "relaxed_in": "r²SCAN", "starting_structure": "a calculated one from the Open Quantum Materials Database"}, "ground_state": {"method": "r²SCAN", "program": "dft", "energy_above_hull_meV_per_atom": 0, "magnetic_order": "antiferromagnetic"}, "notes_on_the_results": {"notes": ["By Löwdin's projections, Cu's d orbitals hold 9.76 electrons, and dxy + dx²−y² − (dxz + dyz)/2 − dz² is −0.01, with z along the axis of Vzz. These counts move charge from anions to cations, so they compare only between sites with like neighbours, and to about 0.03 electron. A positive imbalance makes Vzz more positive, but uneven p orbitals, which aren't counted, often outweigh it.", "Where the asymmetry is near 1, Vzz's sign and axis say little."]}, "run_times": {"this_property": ["r²SCAN single point with electric field gradients (24 atoms, 90 k-points, spin-polarised): 95 s on 16 vCPUs (Intel Xeon).", "r²SCAN single point (24 atoms, 90 k-points, spin-polarised): 93 s on 16 vCPUs (Intel Xeon).", "Together these used 50 vCPU-minutes."]}}